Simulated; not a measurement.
{"formula": "Cs3Ca2Cl6", "space_group": "I4/mmm", "property": "electric field gradients and quadrupole couplings", "method": {"name": "r²SCAN+rVV10", "program": "dft", "known_error": "In our tests on 74 crystals, none a known magnet or with a U, 83 quadrupole couplings lay typically 10% from the measured ones, but small ones can be far off, and in four salts with nearly degenerate d orbitals Fe's Mössbauer splittings were mostly 1.6 to 3 times too large."}, "notes": ["The gradients are for atoms at rest. Vzz is the tensor's principal value of largest size. A coupling is the size of eQVzz/h, for the isotope's tabulated quadrupole moment Q (Stone, IAEA, INDC(NDS)-0833, 2021). A site's number counts its element's sites in the structure's order.", "The gradients are those of the magnetic state, whose order, uneven filling of the orbitals or slight distortion can give a site a gradient or an asymmetry that the structure's symmetry forbids. Where it makes a site's atoms differ, the largest is given. An NQR line leaves out the hyperfine field of that order, which would split it.", "The remaining notes are on the crystal's structure and ground state.", "r²SCAN+rVV10 can choose the wrong magnetic order, or give one to a crystal that really has none."], "caution": "The crystal's structure or ground state is in some doubt; see the notes after the results.", "values": {"sites": {"Cs1": {"Vzz_1e21_V_per_m2": -0.24, "asymmetry": 0.0, "isotope": "133Cs", "quadrupole_coupling_size_MHz": 0.02, "highest_NQR_line_MHz": 0.004}, "Cs2": {"Vzz_1e21_V_per_m2": -2.42, "asymmetry": 0.0, "isotope": "133Cs", "quadrupole_coupling_size_MHz": 0.201, "highest_NQR_line_MHz": 0.043}, "Ca": {"Vzz_1e21_V_per_m2": 0.29, "asymmetry": 0.0, "isotope": "43Ca", "quadrupole_coupling_size_MHz": 0.283, "highest_NQR_line_MHz": 0.061}, "Cl1": {"Vzz_1e21_V_per_m2": 1.44, "asymmetry": 0.0, "Vzz_axis": "along c (towards a neighbouring Ca)", "isotope": "35Cl", "quadrupole_coupling_size_MHz": 2.84, "highest_NQR_line_MHz": 1.42}, "Cl2": {"Vzz_1e21_V_per_m2": 3.15, "asymmetry": 0.2, "Vzz_axis": "at right angles to c (towards a neighbouring Ca)", "isotope": "35Cl", "quadrupole_coupling_size_MHz": 6.23, "highest_NQR_line_MHz": 3.13}}}, "structure": {"cell": {"a": 5.396, "c": 26.312}, "sites": [["Cs", "2a", 0, 0, 0], ["Cs", "4e", 0, 0, 0.1808], ["Ca", "4e", 0, 0, 0.4129], ["Cl", "4e", 0, 0, 0.3098], ["Cl", "8g", 0, 0.5, 0.0887]], "relaxed_in": "r²SCAN+rVV10", "starting_structure": "a calculated one from the Alexandria database"}, "ground_state": {"method": "r²SCAN+rVV10", "program": "dft", "energy_above_hull_meV_per_atom": 54, "magnetic_order": "ferromagnetic", "kind_of_order_is_decided_in_this_method": false}, "notes_on_the_results": {"notes": ["By Löwdin's projections, Cl1's p orbital along the axis of Vzz holds 1.83 electrons, and the two across it 1.86 each on average; Cl2's p orbital along the axis of Vzz holds 1.81 electrons, and the two across it 1.84 each on average. These counts move charge from anions to cations, so they compare only between sites with like neighbours, and to about 0.03 electron. In our tests an imbalance of under 0.2 electron followed the gradient poorly.", "The remaining notes are on the crystal's structure and ground state.", "The magnetic order is undecided, since a rougher run with opposed spins, which are slight within the atomic spheres, ended near or below parallel spins and wasn't followed up.", "Where a spin is spread over several atoms, as here, the gap in r²SCAN+rVV10 was typically about half of HSE06's in our tests."]}, "run_times": {"this_property": ["r²SCAN+rVV10 single point with electric field gradients (11 atoms, 100 k-points, spin-polarised): 89 s on 4 vCPUs (Intel Xeon).", "r²SCAN+rVV10 single point (11 atoms, 100 k-points, spin-polarised): 96 s on 4 vCPUs (Intel Xeon).", "Together these used 12 vCPU-minutes."]}}